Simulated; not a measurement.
{"material": "amorphous Hf₈₆La₁₄ oxide", "family": "amorphous high-κ oxides", "design": {"base": "Hf", "second": "La", "second_percent": 14, "third": null, "third_percent": 0, "fourth": null, "fourth_percent": 0, "nitrogen": 0}, "nominal_atomic_percent": {"Hf": 29.35, "La": 4.78, "O": 65.87}, "method": "One cell of this glass, which learned potentials quenched from the melt and DFT then relaxed. One cell's values scatter about the glass's. Springs kept the hot anions from pairing. So fast a quench leaves more disorder than a real glass has, and the composition may really crystallise or unmix. VASP then calculated the cells in r²SCAN+rVV10 at one k-point, without spin. A cell counts as relaxed if no force is over 0.15 eV/Å. A learned potential proposes how the ions follow a strain or a field, and directions in which it slides are pinned. That can leave one cell's modulus a fifth too high. The moduli are Voigt's averages, an upper bound. Neighbours are counted within 1.32 times the cation's usual distance to its three nearest anions, and their means are over the cations. The mean bond length averages each kind of bond's median. The formation energy is from the elements' crystals and molecules, whose runs had their own cutoff and k-meshes, with no correction. The electrons' responses are plain r²SCAN's. The spectrum is of independent electrons on a finer mesh, with the empty bands raised by HSE06's shift. Tauc's line is fitted where α is 30,000 to 200,000 per cm, and no gap is given where it ends well below the cells' lowest transitions. The index is at 633 nm, from ε∞ in a finite field, with that spectrum's dispersion.", "check_against_measurements": {"summary": "Against measurements on dense films and bulk glasses of oxides and oxynitrides, this method's mean error, and its root-mean-square error in a change, were: density 1% low and 5% (45 cases); Young's modulus 18% low and 21% (29 cases); index 1% high and 3% (34 cases); dielectric constant κ 3% low and 37% (76 cases); Tauc gap 13% low and 23% (31 cases, and 1 with no value). Over amorphous materials of all sorts, they were 1% high and 2% for 50 bond lengths, and 1% high and 13% for 53 coordination numbers. No formation energy or thermal conductivity was compared.", "properties": {"density": {"bar": "met", "least_change_taken_as_resolved": "12%"}, "Young's modulus": {"bar": "missed, with an error in a change of 21% (23% among films), against a bar of 11% and 64% for predicting no change", "least_change_taken_as_resolved": "26%"}, "refractive index": {"bar": "missed, with an error in a change of 4.1% among films, against a bar of 3.5% and 19% for predicting no change", "least_change_taken_as_resolved": "7%"}, "dielectric constant κ": {"bar": "missed, with an error in a change of 37% (45% among films), against a bar of 15% and 90% for predicting no change", "least_change_taken_as_resolved": "57%"}, "Tauc gap": {"bar": "missed, with an error in a change of 23%, against a bar of 9% and 39% for predicting no change", "least_change_taken_as_resolved": "26%"}, "mean bond length": {"bar": "missed, with an error in a change of 2.7% among films, against a bar of 2% and 22% for predicting no change", "least_change_taken_as_resolved": "4%"}, "mean coordination number": {"bar": "missed, with an error in a change of 13% (15% among films), against a bar of 10% and 69% for predicting no change", "least_change_taken_as_resolved": "17%"}}}, "atoms_in_the_cell": {"Hf": 29, "La": 6, "O": 67}, "density_g_per_cm3": 8.885, "youngs_modulus_gpa": 138.299, "mean_coordination": 6.657, "mean_bond_length_angstrom": 2.193, "formation_energy_ev_per_atom": -3.771, "static_dielectric_constant": 20.026, "refractive_index": 2.081, "tauc_gap_ev": 5.491, "bulk_modulus_gpa": 134.905, "shear_modulus_gpa": 52.026, "electronic_dielectric_constant": 4.209, "hse06_gap_between_levels_at_gamma_ev": 5.335, "failures": [], "structure_from_the_learned_potential": {"cubic_cell_side_angstrom": 11.001, "positions_angstrom": {"Hf": [[10.91, 4.012, 9.081], [3.637, 4.845, 6.277], [9.772, 1.376, 7.626], [2.767, 10.871, 3.635], [1.051, 8.617, 2.233], [8.676, 10.449, 1.757], [9.066, 7.98, 4.217], [6.622, 6.046, 4.663], [6.594, 2.721, 6.216], [7.208, 7.352, 1.571], [6.911, 8.896, 9.847], [0.68, 6.142, 5.313], [2.703, 8.605, 5.785], [8.016, 2.331, 3.4], [6.724, 0.892, 8.625], [3.224, 2.566, 9.549], [9.243, 8.814, 7.549], [3.92, 10.752, 7.781], [8.558, 2.217, 0.163], [10.661, 10.789, 4.421], [3.803, 6.881, 3.14], [1.311, 7.035, 8.366], [2.421, 5.438, 0.348], [9.979, 7.484, 10.561], [4.201, 7.82, 8.598], [9.243, 4.712, 6.346], [10.113, 5.201, 2.534], [5.473, 4.145, 1.111], [4.836, 2.222, 3.541]], "La": [[0.776, 2.314, 1.262], [6.972, 5.003, 9.199], [4.792, 0.005, 0.638], [6.007, 9.931, 4.989], [0.91, 10.623, 9.684], [1.808, 2.189, 6.122]], "O": [[3.181, 6.677, 7.165], [9.09, 4.828, 8.399], [10.847, 7.032, 3.482], [1.661, 3.792, 10.307], [10.067, 10.487, 8.236], [1.315, 9.454, 4.247], [6.467, 1.441, 4.508], [4.604, 2.317, 1.543], [4.141, 4.226, 10.513], [4.562, 8.896, 6.762], [0.903, 7.874, 6.445], [8.341, 3.235, 5.174], [8.242, 6.199, 3.396], [10.43, 4.704, 4.557], [0.885, 4.735, 1.72], [9.246, 6.391, 1.087], [9.541, 6.75, 5.968], [5.907, 8.598, 0.637], [8.496, 1.711, 9.265], [2.453, 10.009, 1.82], [9.412, 9.447, 5.575], [3.818, 5.181, 1.911], [3.097, 3.604, 7.778], [2.44, 9.119, 8.236], [0.154, 1.926, 9.074], [4.777, 3.304, 5.473], [4.741, 0.178, 3.132], [7.649, 9.017, 2.999], [9.032, 0.593, 3.599], [6.31, 2.941, 8.156], [2.315, 7.165, 1.685], [10.998, 0.78, 6.077], [2.956, 10.723, 5.799], [7.069, 4.938, 6.376], [2.312, 6.973, 4.492], [9.34, 3.301, 2.238], [2.965, 1.896, 4.046], [6.544, 5.803, 0.513], [7.155, 7.794, 5.313], [8.473, 7.61, 9.151], [10.84, 8.286, 8.815], [2.026, 4.499, 5.33], [6.933, 10.901, 10.432], [9.959, 0.661, 0.693], [2.455, 1.026, 8.177], [4.759, 1.179, 9.426], [6.886, 3.262, 10.943], [0.877, 0.846, 3.24], [2.389, 1.213, 10.907], [4.849, 9.611, 9.326], [0.266, 8.784, 0.4], [10.137, 9.394, 2.845], [4.64, 5.929, 4.856], [0.55, 5.459, 7.403], [0.382, 6.029, 10.036], [7.481, 1.143, 1.719], [5.796, 6.943, 2.931], [9.943, 3.575, 10.786], [5.954, 7.144, 9.004], [7.479, 9.77, 8.026], [5.481, 0.602, 6.89], [10.492, 3.218, 7.033], [7.923, 1.251, 6.867], [3.94, 8.838, 4.054], [2.881, 6.808, 9.817], [8.464, 8.826, 0.406], [6.345, 3.721, 3.035]]}}, "structure_relaxed_by_dft": {"cubic_cell_side_angstrom": 10.979, "positions_angstrom": {"Hf": [[10.911, 4.006, 9.08], [3.649, 4.842, 6.276], [9.752, 1.381, 7.637], [2.748, 10.867, 3.628], [1.033, 8.576, 2.248], [8.64, 10.426, 1.747], [9.025, 7.943, 4.216], [6.596, 5.949, 4.605], [6.574, 2.687, 6.224], [7.215, 7.328, 1.567], [6.886, 8.861, 9.83], [0.684, 6.136, 5.292], [2.695, 8.595, 5.752], [8.006, 2.314, 3.408], [6.714, 0.864, 8.631], [3.23, 2.563, 9.522], [9.215, 8.795, 7.539], [3.898, 10.754, 7.763], [8.566, 2.226, 0.183], [10.612, 10.75, 4.429], [3.8, 6.882, 3.117], [1.311, 7.029, 8.341], [2.435, 5.44, 0.337], [9.957, 7.461, 10.53], [4.188, 7.825, 8.562], [9.24, 4.697, 6.342], [10.094, 5.18, 2.521], [5.479, 4.157, 1.108], [4.824, 2.231, 3.531]], "La": [[0.805, 2.316, 1.284], [6.961, 4.992, 9.168], [4.757, 10.971, 0.646], [6.01, 9.888, 4.985], [0.886, 10.604, 9.712], [1.77, 2.205, 6.073]], "O": [[3.166, 6.687, 7.118], [9.089, 4.802, 8.389], [10.825, 7.014, 3.461], [1.681, 3.776, 10.295], [10.036, 10.466, 8.228], [1.301, 9.443, 4.242], [6.454, 1.439, 4.496], [4.62, 2.328, 1.532], [4.16, 4.226, 10.478], [4.546, 8.898, 6.74], [0.9, 7.874, 6.426], [8.34, 3.211, 5.179], [8.238, 6.169, 3.36], [10.409, 4.692, 4.545], [0.897, 4.733, 1.72], [9.235, 6.361, 1.072], [9.53, 6.735, 5.951], [5.883, 8.575, 0.641], [8.468, 1.71, 9.263], [2.424, 9.989, 1.825], [9.361, 9.421, 5.571], [3.822, 5.177, 1.901], [3.079, 3.615, 7.765], [2.43, 9.113, 8.235], [0.143, 1.913, 9.11], [4.76, 3.291, 5.46], [4.722, 0.192, 3.125], [7.619, 9.0, 2.988], [8.984, 0.565, 3.601], [6.283, 2.929, 8.16], [2.325, 7.163, 1.642], [10.958, 0.771, 6.079], [2.945, 10.726, 5.777], [7.058, 4.911, 6.364], [2.286, 6.991, 4.433], [9.34, 3.275, 2.246], [2.938, 1.926, 3.987], [6.547, 5.806, 0.48], [7.133, 7.718, 5.27], [8.442, 7.582, 9.125], [10.808, 8.26, 8.795], [2.044, 4.519, 5.309], [6.936, 10.863, 10.445], [9.95, 0.648, 0.701], [2.443, 1.063, 8.149], [4.751, 1.163, 9.406], [6.898, 3.272, 10.934], [0.849, 0.862, 3.278], [2.408, 1.197, 10.895], [4.857, 9.598, 9.298], [0.249, 8.757, 0.413], [10.099, 9.362, 2.846], [4.617, 5.928, 4.834], [0.538, 5.459, 7.369], [0.403, 6.013, 10.015], [7.464, 1.16, 1.717], [5.795, 6.892, 2.906], [9.948, 3.593, 10.789], [5.928, 7.122, 8.973], [7.45, 9.761, 8.016], [5.467, 0.617, 6.872], [10.507, 3.202, 7.032], [7.911, 1.243, 6.871], [3.95, 8.829, 4.035], [2.885, 6.788, 9.775], [8.443, 8.787, 0.397], [6.337, 3.766, 3.062]]}}, "run_times": ["melt and quench on the learned potential PET-MAD-S 1.6 (with VASP's single points, to correct its pressure), 5 runs (97 to 102 atoms): 3,233 to 7,321 s each on 4 vCPUs (AMD EPYC, Intel Xeon).", "r²SCAN+rVV10 relaxation in VASP, 6 runs (97 to 102 atoms): 365 to 2,176 s each on 16 vCPUs (AMD EPYC, Intel Xeon).", "r²SCAN response to a field in VASP, 4 runs (97 to 102 atoms): 1,762 to 3,338 s each on 16 vCPUs (AMD EPYC, Intel Xeon).", "r²SCAN+rVV10 force constants in VASP, 4 runs (97 to 102 atoms): 677 to 1,213 s each on 16 vCPUs (AMD EPYC, Intel Xeon).", "r²SCAN+rVV10 elastic constants in VASP, 6 runs (97 to 102 atoms): 1,070 to 2,039 s each on 16 vCPUs (AMD EPYC).", "HSE06 levels in VASP, 4 runs (97 to 102 atoms): 234 to 389 s each on 16 vCPUs (AMD EPYC, Intel Xeon).", "r²SCAN optical spectrum in VASP, 4 runs (97 to 102 atoms): 599 to 1,291 s each on 16 vCPUs (AMD EPYC, Intel Xeon).", "melt and quench on the learned potential PET-MAD-S 1.6 (100 atoms): 3,372 s on 4 vCPUs (Intel Xeon)."]}